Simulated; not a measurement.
{"property": "binding energies and charge levels of a defect pair", "host": "zinc-blende GaAs", "formula": "GaAs", "space_group": "F-43m", "defect": "C on a site of As next to C on a site of As", "symbol": "C_As–C_As", "method": "The defects' values and the gaps are calculated by DFT, and not measured. The main ones are the hybrid HSE06's, with r²SCAN's beside them where those were obtained. The program is the DFT code, a plane-wave PAW code, at 420 eV, with one mean-value k-point in each supercell. In every functional the cell is held at r²SCAN's lattice, and the host's sites and the distances between them are r²SCAN's. At each charge r²SCAN relaxed many starts in the small cell (sites, bonds made or broken, spins and random moves), and the best of those in the main cell. HSE06 then relaxed the best few at the charges that might be stable, with further starts where a carrier might settle on one atom. In the main cell the lowest states' energies add r²SCAN's change from that k-point to a 2×2×2 mesh. Charged cells have Kumagai and Oba's correction (Phys. Rev. B 89, 195205), by our own code, with the static permittivity. Band edges are the perfect crystal's in the same functional, a hybrid's from a coarse mesh plus r²SCAN's change to a fine one, and they aren't shifted to the measured gap. As a check of the size, r²SCAN's lowest structures were relaxed again in the large cell. There is no spin–orbit coupling, dispersion term or vibrational energy. Each run's spin is collinear and fixed. Open shells with no net spin were tried only on dangling bonds in a covalent crystal, or where some moments had turned over by themselves. Holes on separate anions were mostly tried only with parallel spins, so their net spin is undecided.", "known_error": "Against 60 measured levels of pairs, most of them in Si and none a deep one in an oxide, this method's HSE06 missed by 0.09 eV on average and by at most 0.42, so close levels or spins may be in the wrong order, and 14 of the 60 came out metastable or at or beyond a band's edge. Against 18 measured binding energies HSE06 missed by 0.21 eV on average and by at most 0.74, nearly always binding too strongly. Other functionals' values weren't checked against measurements. Levels in wide-gap oxides and nitrides are probably less sure, since they move with the share of exact exchange. The large cell moved about 95% of r²SCAN's levels and bindings by 0.09 eV or less, though it tends to move a layered host's further. Searching 61 defects again, with three times the random moves, found a lower state in HSE06 for 5 of them, by 0.2 to 0.5 eV, and at 7 of 183 stable charges.", "definitions": "The two parts are nearest neighbours of their kinds of site, and an interstitial lies beside its partner or on an atom beside it. A binding energy is the separate parts' energy less the pair's, so it's positive where they attract. At a fixed charge the parts share it in the cheapest way that their counted states allow, which may leave a hole (h⁺) or an electron (e⁻) to the crystal. At a given Fermi level each has its own stable charge, and electrons come and go at that level. A neutral defect is the lowest of its neutral state and its charged ones with their carriers given to the crystal, at the band's edge or self-trapped. Each charge has the lowest sites, shape and spin that were found for it, so a level may join states on unlike sites. Levels are thermodynamic. Stable charges, structures and unlabelled values are HSE06's. A level at or just beyond an edge is of a localised state, and may lie inside the real gap, above all where HSE06's is too narrow. Another functional's values are for the same charges, from its own valence band, and may lie outside its own gap. They're left out where no such state was obtained in it, or its lowest isn't counted. A state isn't counted if a carrier has over 30% of its weight spread on the far half of the atoms, so shallow, hydrogen-like levels are missing, and such a donor or acceptor shows as charged across the gap. Nor is one in which the host breaks down at an extreme charge, by joining its anions with more holes than the parts bring or by further atoms leaving their sites, though most that have a milder charge's shape do count, as do most pairs with v_O at +2. Such states weren't searched in full. A state's energy is its cell's less the perfect cell's, with its electrons exchanged at the valence band's top and no reservoir for its atoms. Its nearest atoms are in Å from its middle. An atom's moment is the spin in its share of the cell, which can be a neighbour's dangling bond's. A small v is a vacancy.", "notes_with_values_in_HSE06_unless_they_name_another_method": [], "band_gap_eV": {"HSE06": 1.35, "r2SCAN": 0.96}, "binding_energies": {"at_fixed_charge": [{"reaction": "C_As(-1) + C_As(-1) → C_As–C_As(-2)", "binding_eV": {"HSE06": -0.49, "r2SCAN": -0.47, "r2SCAN_in_the_large_cell": -0.45}}], "by_fermi_level_in_HSE06": [{"fermi_level": "the valence band's top", "reaction": "C_As(-1) + C_As(-1) → C_As–C_As(-2)", "binding_eV": {"HSE06": -0.49}}, {"fermi_level": "mid-gap", "reaction": "C_As(-1) + C_As(-1) → C_As–C_As(-2)", "binding_eV": {"HSE06": -0.49}}, {"fermi_level": "the conduction band's bottom", "reaction": "C_As(-1) + C_As(-1) → C_As–C_As(-2)", "binding_eV": {"HSE06": -0.49}}], "between_neutral_defects_in_HSE06": {"binding_eV": {"HSE06": -0.49}, "with_their_carriers_in_the_crystal": ["C_As–C_As(-2)", "C_As(-1)"]}, "further_apart_in_r2SCAN": {"charge": -2, "about": "Some pairings beyond nearest neighbours, on the nearest pair's kinds of site, each relaxed once at its spin, with no search. A negative energy means that it's bound more strongly.", "pairings": [{"sites_apart_Å": 5.67, "energy_above_the_nearest_pair_eV": {"r2SCAN": -0.23}}]}}, "stable_charges_in_HSE06": [-2], "charge_transition_levels": [], "parts_alone": {"C_As": {"stable_charges_in_HSE06": [-1], "charge_transition_levels": []}}, "states": [{"method": "HSE06, with r²SCAN's change to the finer mesh in its energy", "charge": 0, "stable_for_fermi_levels_eV": null, "net_spin_μB": 0, "structure": "One C lies between the sites, with 3 Ga at 2.01 to 2.05 Å and 1 As at 2.14 Å. One C lies on a 4-fold site of As, with 4 Ga at 1.97 to 2.07 Å. A 4-fold site of As is empty, 1.10 Å from the C and 4.10 Å from the C. Those two atoms are 4.95 Å apart. Of the host's other atoms, these have drawn apart: As–Ga from 2.45 to 3.71 Å.", "energy_eV": {"HSE06": 9220.462}, "of_which_Kumagai_Oba_correction_eV": 0}, {"method": "HSE06, with r²SCAN's change to the finer mesh in its energy", "charge": -1, "stable_for_fermi_levels_eV": null, "net_spin_μB": 1, "structure": "One C lies 0.40 Å from a 4-fold site of As, with 3 Ga at 2.00 Å. One C lies on a 4-fold site of As, with 4 Ga at 1.99 to 2.07 Å. Those two atoms are 4.38 Å apart. Its largest moments, in μB, are 0.72 on C.", "energy_eV": {"HSE06": 9219.738}, "of_which_Kumagai_Oba_correction_eV": 0.167}, {"method": "HSE06, with r²SCAN's change to the finer mesh in its energy", "charge": -2, "stable_for_fermi_levels_eV": [0.0, 1.35], "net_spin_μB": 0, "structure": "One C lies on a 4-fold site of As, with 4 Ga at 2.04 to 2.11 Å. One C lies on a 4-fold site of As, with 4 Ga at 2.04 to 2.11 Å. Those two atoms are 3.74 Å apart.", "energy_eV": {"HSE06": 9219.432}, "of_which_Kumagai_Oba_correction_eV": 0.501, "nearest_atoms": ["C -1.32 1.32 0.00", "C 1.32 -1.32 0.00", "Ga 0.21 -2.56 -1.18", "Ga 2.56 -0.21 -1.18", "Ga -2.55 0.21 -1.18", "Ga -0.21 2.55 -1.18", "Ga -2.50 2.50 1.19", "Ga 2.50 -2.50 1.19", "Ga 0.00 0.00 0.97"]}], "search": {"charges_tried": [-4, -3, -2, -1, 0], "r2SCAN_relaxations_in_the_small_cell": 317, "r2SCAN_relaxations_in_the_main_cell": 21, "HSE06_relaxations": 6}, "host_crystal": {"lattice": "relaxed in r²SCAN", "primitive_cell_Å": ["2.8335 -2.8335 0.0000", "-2.8335 0.0000 -2.8333", "2.8335 2.8335 0.0000"], "atoms_Å": ["Ga 0.0000 0.0000 0.0000", "As 1.4167 -1.4167 -1.4167"], "static_permittivity_in_r2SCAN_xx_yy_zz": [13.6, 13.6, 13.6], "supercells": {"small": {"atoms": 64, "nearest_image_Å": 11.3}, "main": {"atoms": 216, "nearest_image_Å": 17.0, "matrix": [[3, 6, 3], [3, 0, 3], [3, 0, -3]], "k_point": [0.23, -0.23, -0.25]}, "large": {"atoms": 440, "nearest_image_Å": 23.7}}}, "run_times": ["search of many r²SCAN relaxations, four at a time, in the small cell, 7 runs (64 atoms): 1,407 to 2,706 s each on 16 vCPUs (AMD EPYC, Intel Xeon).", "r²SCAN relaxation, in the main cell: 72 s on 32 vCPUs (AMD EPYC).", "r²SCAN relaxation, in the main cell, 22 runs: 7 to 23 s each on one H100.", "HSE06 band edges, in the primitive cell (2 atoms): 15 s on 32 vCPUs (AMD EPYC).", "r²SCAN band edges, in the primitive cell, 2 runs (2 atoms): 6 to 25 s each on 32 vCPUs (AMD EPYC).", "HSE06 relaxation, in the main cell, 7 runs: 16 to 50 s each on one H100.", "r²SCAN single point, in the main cell on 2×2×2 k-points: 273 s on 32 vCPUs (AMD EPYC).", "r²SCAN single point, in the main cell on 2×2×2 k-points, 12 runs: 11 to 20 s each on one H100.", "r²SCAN single point, in the main cell, 5 runs: 5 to 8 s each on one H100.", "r²SCAN relaxation, in the large cell, 2 runs: 14 to 17 s each on one H100."]}